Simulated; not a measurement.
{"formula": "Ag2SiS3", "space_group": "P2_1/c", "property": "pair of antisites", "of": {"defect": "Ag and Si on each other's sites", "ends_as": "another defect, in which an exchanged atom lies far from the site that it was given", "charge": 0}, "method": {"name": "r²SCAN supercell, relaxed in a fixed cell", "program": "dft", "known_error": "It wasn't checked against measurement; in seven tests a larger cell changed it by up to 0.34 eV, and may change it by more where the two atoms aren't neighbours or leave their sites."}, "notes": ["Two nearby atoms of unlike elements, from among Ag and Si, were exchanged in a supercell of 96 atoms that repeats every 13.3 Å, and all atoms were relaxed in the fixed cell.", "Only the neutral defect was calculated, though in a crystal with a gap a charged one may cost less.", "An element's sites are numbered in the order in which the structure lists them.", "The remaining notes are on the crystal's structure and ground state.", "r²SCAN puts Cu's and Ag's filled d levels too high, so such a compound's gap is typically 0.6 to 1.1 eV too narrow, and can close."], "caution": "Some of these results are doubtful; see the notes after them.", "structure": {"cell": {"a": 6.64, "b": 6.655, "c": 13.234, "beta": 118.14}, "sites": [["Ag", "4e", 0.0109, 0.1094, 0.3932], ["Ag", "4e", 0.2572, 0.5299, 0.7519], ["Si", "4e", 0.3441, 0.6547, 0.4992], ["S", "4e", 0.0582, 0.7493, 0.3481], ["S", "4e", 0.3483, 0.1704, 0.0204], ["S", "4e", 0.3896, 0.7024, 0.1494]], "relaxed_in": "r²SCAN", "starting_structure": "a calculated one from the Materials Project"}, "values": {"energy_to_exchange_two_nearby_atoms_eV": 2.5}, "ground_state": {"method": "r²SCAN", "program": "dft", "energy_above_hull_meV_per_atom": 3, "magnetic_order": "none"}, "notes_on_the_results": {"notes": ["The cheapest pair is Ag1–Si (3.63 Å), whose exchange takes 2.50 eV.", "The exchanged Si ends 2.0 Å and the exchanged Ag ends 1.2 Å from the site that it was given, so the energy is that of what the swap turns into, and not of a plain pair of antisites. The distances that shorten by 0.4 Å or more, to under 3.6 Å, are 1 S–Si from 3.78 to 2.05 Å, 1 S–Si from 2.52 to 2.07 Å, 1 Ag–Ag from 3.75 to 2.79 Å, 1 Ag–S from 3.53 to 2.45 Å, 1 Ag–S from 4.71 to 2.50 Å, 1 Ag–Ag from 4.54 to 2.90 Å and 16 more, which may include new bonds. Besides, 1 Si, 3 Ag and 3 S move by 0.7 to 2.6 Å.", "The crystal's gap in r²SCAN is 1.85 eV, and the swap leaves no level deep in it, and no free electrons or holes. Its filled levels lie up to about 0.2 eV above the valence band.", "A learned potential (PET-OMat) gave DFT its first guesses, and found no other low minimum by pushing the atoms around this pair, leaving aside any in which it goes back. Also relaxed: Ag2–Si (3.98 Å), 0.33 eV higher; Ag2–Si (4.00 Å) from a pushed guess, 0.41 eV higher; Ag2–Si (3.70 Å), 0.52 eV higher; Ag2–Si (4.00 Å) from its first guess, 0.52 eV higher; Ag2–Si (3.75 Å), 0.58 eV higher; Ag1–Si (3.62 Å), 1.12 eV higher. A further pair was relaxed only with that potential, which can't rule out Ag1–Si (4.13 Å).", "The remaining notes are on the crystal's structure and ground state.", "Learned potentials relaxed some other structures of this formula and put them higher, and DFT didn't calculate them, so one may still be lower."]}, "run_times": {"this_property": ["The learned potential PET-OMat, relaxations of a supercell with an antisite pair (96 atoms, 7 defect positions): 2.5 min on 16 vCPUs (Intel Xeon).", "r²SCAN relaxation in a fixed cell, 8 runs (96 atoms, 4 k-points): from 75 s (8 steps) to 3.9 min (25 steps) on 16 vCPUs (AMD EPYC), summing to 17 min.", "r²SCAN single point, 15 runs (96 atoms): from 53 s to 97 s (both of those: 4 k-points, spin-polarised) on 16 vCPUs (AMD EPYC), summing to 17 min.", "r²SCAN single point, 2 runs (24 atoms): 14 s (16 k-points) and 21 s (32 k-points) on 4 vCPUs (AMD EPYC).", "Together these used 9.7 vCPU-hours.", "Its runs, timed or not, include those on the perfect crystal."]}}